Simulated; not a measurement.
{"formula": "SrSiO3", "space_group": "P2_1/c", "property": "phonon spectrum", "method": {"name": "harmonic phonons by finite displacements in r²SCAN", "program": "The DFT code for the forces and phonopy 4.13 for the interpolation, with our own scripts for the force constants and sums", "known_error": "In our tests of r²SCAN on insulators without moments, the highest optical frequency at Γ, without any longitudinal shift, was typically 1.3% from the measured one (91 crystals) and the entropy at 298 K 1.2% (62), with nine in ten within about 6 and 4%, but one soft polar mode was 30% too low."}, "notes": ["The force constants are from frozen waves at 8 distinct wavevectors, on a superlattice that is at least 12 Å across.", "The LO–TO splitting is from Born charges and ε∞ found by perturbation theory with r²SCAN.", "The optical frequencies at Γ are without the shift of the longitudinal modes.", "The sums over the modes are given whether or not the crystal survives to each temperature, and leave out anharmonicity and thermal expansion.", "An instability between the calculated wavevectors could be missed, as could a weak one to a uniform strain.", "The Debye temperature is that of a Debye spectrum with the same mean frequency, and can lie far from the usual one, which rests on the sound waves.", "The dispersion's lines are in the reciprocal axes of the conventional cell, and run from Γ up to the wave that doubles the primitive cell. A point with * is interpolated, which is least sure for the lowest branches, and can make a real mode imaginary. At ζ = 0 the longitudinal modes have their shift for that direction. Only the lowest and the highest modes are listed, and … stands for the rest.", "Wavevectors q are in the reciprocal axes of the conventional cell.", "The remaining notes are on the crystal's structure and ground state.", "The measured crystal that matches it was made under high pressure, and may be only metastable at normal pressure.", "A real form can lie above another if it is made at high pressure or temperature. DFT can also misrank two forms, as r²SCAN puts rutile above anatase, and hcp Co above bcc.", "The gap in r²SCAN is typically 20 to 30% too narrow, by our tests."], "caution": "The crystal's structure or ground state is in some doubt; see the notes after the results.", "structure": {"cell": {"a": 7.476, "b": 6.079, "c": 13.487, "beta": 117}, "sites": [["Sr", "4e", 0.2151, 0.0994, 0.1256], ["Sr", "4e", 0.2565, 0.5907, 0.3404], ["Si", "4e", 0.1586, 0.0881, 0.4081], ["Si", "4e", 0.4505, 0.6498, 0.1183], ["O", "4e", 0.0122, 0.6163, 0.8529], ["O", "4e", 0.0564, 0.176, 0.8997], ["O", "4e", 0.3072, 0.0898, 0.3441], ["O", "4e", 0.318, 0.0596, 0.5422], ["O", "4e", 0.3979, 0.629, 0.5471], ["O", "4e", 0.4333, 0.6737, 0.2312]], "relaxed_in": "r²SCAN", "starting_structure": "a measured one from the Crystallography Open Database"}, "values": {"has_imaginary_modes": false, "highest_frequency_cm-1": 1096, "optical_frequencies_at_gamma_cm-1": [56, 64, 73, 73, 82, 87, 94, 97, 101, 102, 102, 110, 114, 116, 118, 123, 131, 132, 139, 145, 146, 148, 148, 162, 164, 166, 167, 172, 183, 184, 184, 192, 192, 198, 200, 202, 202, 206, 213, 215, 218, 227, 235, 239, 240, 260, 264, 277, 280, 292, 295, 298, 310, 312, 312, 315, 332, 348, 351, 355, 357, 358, 359, 376, 377, 394, 394, 412, 413, 433, 441, 449, 451, 453, 462, 477, 481, 500, 506, 506, 509, 515, 521, 558, 559, 609, 616, 641, 646, 684, 690, 735, 751, 874, 877, 897, 907, 908, 913, 938, 941, 960, 967, 981, 981, 986, 989, 992, 996, 1011, 1014, 1015, 1017, 1027, 1039, 1068, 1069], "highest_longitudinal_frequency_at_gamma_cm-1": 1096, "frequencies_at_zone_boundary_cm-1": {"q = (0, 0, 1/2)": [38, 38, 45, 45, 71, 71, 78, 78, 92, 92, 94, 94, 103, 103, 107, 107, 119, 119, 123, 123, 134, 134, 141, 141, 155, 155, 164, 164, 168, 168, 184, 184, 188, 188, 192, 192, 200, 200, 201, 201, 214, 214, 218, 218, 228, 228, 253, 253, 258, 258, 283, 283, 293, 293, 307, 307, 316, 316, 324, 324, 351, 351, 353, 353, 363, 363, 376, 376, 394, 394, 412, 412, 438, 438, 452, 452, 456, 456, 482, 482, 507, 507, 509, 509, 521, 521, 559, 559, 612, 612, 652, 652, 693, 693, 743, 743, 875, 875, 902, 902, 910, 910, 942, 942, 963, 963, 982, 982, 991, 991, 995, 995, 1012, 1012, 1018, 1018, 1049, 1049, 1085, 1085], "q = (1/2, 0, 1/2)": [60, 60, 71, 71, 74, 74, 97, 97, 99, 99, 111, 111, 114, 114, 116, 116, 126, 126, 130, 130, 134, 134, 137, 137, 142, 142, 153, 153, 158, 158, 166, 166, 173, 173, 188, 188, 199, 199, 204, 204, 208, 208, 213, 213, 237, 237, 248, 248, 252, 252, 279, 279, 287, 287, 312, 312, 318, 318, 326, 326, 343, 343, 355, 355, 357, 357, 374, 374, 396, 396, 414, 414, 428, 428, 470, 470, 475, 475, 494, 494, 507, 507, 515, 515, 521, 521, 559, 559, 606, 606, 641, 641, 690, 690, 737, 737, 880, 880, 913, 913, 932, 932, 945, 945, 964, 964, 988, 988, 991, 991, 996, 996, 1014, 1014, 1016, 1016, 1043, 1043, 1056, 1056], "q = (1/2, 0, 0)": [62, 65, 67, 76, 80, 82, 94, 94, 95, 98, 101, 105, 108, 113, 114, 116, 120, 127, 132, 132, 136, 136, 140, 144, 145, 151, 156, 158, 159, 160, 163, 169, 175, 176, 178, 185, 189, 202, 202, 204, 209, 209, 210, 213, 238, 239, 243, 247, 258, 259, 262, 279, 295, 300, 302, 309, 314, 320, 327, 336, 337, 342, 352, 361, 361, 363, 366, 370, 396, 397, 410, 415, 423, 436, 460, 475, 476, 479, 495, 496, 506, 508, 510, 517, 518, 525, 556, 562, 604, 608, 634, 652, 686, 694, 730, 740, 881, 881, 912, 920, 926, 932, 934, 935, 964, 970, 982, 988, 991, 994, 999, 1000, 1013, 1017, 1020, 1027, 1029, 1042, 1044, 1071], "q = (1/2, 1/2, 0)": [72, 72, 84, 84, 86, 86, 92, 92, 95, 95, 106, 106, 108, 108, 116, 116, 122, 122, 128, 128, 137, 137, 144, 144, 153, 153, 160, 160, 168, 168, 174, 174, 181, 181, 190, 190, 191, 191, 201, 201, 209, 209, 224, 224, 234, 234, 249, 249, 252, 252, 270, 270, 290, 290, 314, 314, 317, 317, 328, 328, 340, 340, 353, 353, 358, 358, 373, 373, 394, 394, 421, 421, 430, 430, 467, 467, 474, 474, 493, 493, 499, 499, 514, 514, 523, 523, 552, 552, 608, 608, 638, 638, 688, 688, 735, 735, 877, 877, 906, 906, 908, 908, 937, 937, 967, 967, 984, 984, 994, 994, 998, 998, 1024, 1024, 1027, 1027, 1055, 1055, 1060, 1060], "q = (1/2, 1/2, 1/2)": [73, 73, 79, 79, 88, 88, 91, 91, 99, 99, 101, 101, 109, 109, 112, 112, 129, 129, 135, 135, 138, 138, 143, 143, 157, 157, 158, 158, 160, 160, 174, 174, 182, 182, 187, 187, 193, 193, 200, 200, 212, 212, 223, 223, 234, 234, 249, 249, 252, 252, 271, 271, 293, 293, 313, 313, 318, 318, 328, 328, 337, 337, 351, 351, 358, 358, 374, 374, 395, 395, 420, 420, 430, 430, 470, 470, 471, 471, 495, 495, 500, 500, 513, 513, 523, 523, 552, 552, 608, 608, 636, 636, 689, 689, 734, 734, 877, 877, 906, 906, 908, 908, 937, 937, 968, 968, 982, 982, 995, 995, 996, 996, 1027, 1027, 1033, 1033, 1052, 1052, 1057, 1057], "q = (0, 1/2, 0)": [77, 77, 84, 84, 92, 92, 93, 93, 99, 99, 107, 107, 112, 112, 115, 115, 125, 125, 128, 128, 135, 135, 147, 147, 153, 153, 157, 157, 166, 166, 174, 174, 180, 180, 188, 188, 196, 196, 211, 211, 219, 219, 223, 223, 225, 225, 246, 246, 260, 260, 277, 277, 294, 294, 308, 308, 312, 312, 326, 326, 344, 344, 353, 353, 360, 360, 365, 365, 396, 396, 417, 417, 438, 438, 452, 452, 463, 463, 475, 475, 505, 505, 514, 514, 521, 521, 556, 556, 615, 615, 641, 641, 688, 688, 740, 740, 874, 874, 897, 897, 907, 907, 938, 938, 965, 965, 978, 978, 995, 995, 1000, 1000, 1023, 1023, 1029, 1029, 1041, 1041, 1088, 1088], "q = (0, 1/2, 1/2)": [78, 78, 87, 87, 88, 88, 92, 92, 97, 97, 104, 104, 111, 111, 120, 120, 122, 122, 126, 126, 148, 148, 149, 149, 153, 153, 157, 157, 162, 162, 172, 172, 183, 183, 188, 188, 194, 194, 207, 207, 220, 220, 222, 222, 228, 228, 244, 244, 260, 260, 272, 272, 296, 296, 307, 307, 314, 314, 328, 328, 346, 346, 350, 350, 363, 363, 364, 364, 396, 396, 419, 419, 437, 437, 457, 457, 458, 458, 473, 473, 508, 508, 516, 516, 516, 516, 556, 556, 615, 615, 641, 641, 688, 688, 740, 740, 874, 874, 897, 897, 907, 907, 938, 938, 965, 965, 977, 977, 998, 998, 998, 998, 1022, 1022, 1025, 1025, 1042, 1042, 1090, 1090]}, "dispersion_cm-1": {"(ζ, 0, 0)": {"ζ = 0": [0, 0, 0, 56, 64, 73, 73, 82, 87, 94, 97, 101, 102, 102, 110, 114, 116, "…", 1026, 1038, 1039, 1068, 1069], "ζ = 1/4*": [39, 42, 67, 70, 73, 80, 81, 85, 89, 96, 96, 102, 105, 108, 111, 114, "…", 1027, 1034, 1041, 1053, 1074], "ζ = 1/2": [62, 65, 67, 76, 80, 82, 94, 94, 95, 98, 101, 105, 108, 113, 114, "…", 1027, 1029, 1042, 1044, 1071]}, "(0, ζ, 0)": {"ζ = 0": [0, 0, 0, 56, 64, 73, 75, 82, 87, 94, 97, 101, 102, 102, 111, 114, 118, "…", 1027, 1039, 1057, 1069, 1096], "ζ = 1/4*": [43, 50, 69, 74, 77, 84, 89, 94, 95, 98, 100, 101, 103, 109, 112, "…", 1029, 1035, 1051, 1075, 1095], "ζ = 1/2": [77, 77, 84, 84, 92, 92, 93, 93, 99, 99, 107, 107, 112, 112, 115, 115, 125, 125, 128, 128, 135, 135, 147, 147, 153, 153, 157, 157, 166, 166, "…", 1000, 1000, 1023, 1023, 1029, 1029, 1041, 1041, 1088, 1088]}, "(0, 0, ζ)": {"ζ = 0": [0, 0, 0, 56, 64, 73, 73, 82, 87, 94, 97, 101, 102, 102, 110, 114, 116, "…", 1020, 1039, 1068, 1069, 1092], "ζ = 1/4*": [21, 22, 43, 52, 60, 71, 74, 83, 88, 93, 95, 101, 102, 105, 108, "…", 1020, 1042, 1058, 1078, 1090], "ζ = 1/2": [38, 38, 45, 45, 71, 71, 78, 78, 92, 92, 94, 94, 103, 103, 107, 107, 119, 119, 123, 123, 134, 134, 141, 141, 155, 155, 164, 164, 168, 168, "…", 995, 995, 1012, 1012, 1018, 1018, 1049, 1049, 1085, 1085]}}, "density_of_states": {"bin_width_cm-1": 100, "percent_of_modes": [8, 23, 13, 13, 8, 7, 5, 2, 2, 11, 7]}, "mean_frequency_cm-1": 433, "mean_frequency_by_element_cm-1": {"Sr": 137, "Si": 590, "O": 479}, "debye_temperature_of_the_mean_frequency_K": 830, "widest_gap_cm-1": 123, "branch_groups": [{"branches": 68, "range_cm-1": [0, 377], "kinetic_energy_percent": {"O": 54, "Sr": 35, "Si": 11}}, {"branches": 2, "range_cm-1": [393, 398], "kinetic_energy_percent": {"O": 91}}, {"branches": 4, "range_cm-1": [410, 442], "kinetic_energy_percent": {"O": 64, "Si": 35}}, {"branches": 12, "range_cm-1": [448, 528], "kinetic_energy_percent": {"O": 75, "Si": 25}}, {"branches": 2, "range_cm-1": [551, 562], "kinetic_energy_percent": {"O": 81, "Si": 18}}, {"branches": 2, "range_cm-1": [604, 616], "kinetic_energy_percent": {"O": 65, "Si": 35}}, {"branches": 2, "range_cm-1": [634, 662], "kinetic_energy_percent": {"Si": 54, "O": 46}}, {"branches": 2, "range_cm-1": [684, 702], "kinetic_energy_percent": {"O": 55, "Si": 45}}, {"branches": 2, "range_cm-1": [730, 751], "kinetic_energy_percent": {"Si": 70, "O": 30}}, {"branches": 2, "range_cm-1": [874, 881], "kinetic_energy_percent": {"O": 79, "Si": 21}}, {"branches": 22, "range_cm-1": [896, 1096], "kinetic_energy_percent": {"O": 68, "Si": 32}}], "zero_point_energy_meV_per_atom": 80.5, "vibrational_free_energy_meV_per_atom": {"50 K": 80, "100 K": 79, "200 K": 69, "298 K": 53, "600 K": -30, "1000 K": -193}, "vibrational_entropy_J_per_K_mol_atoms": {"50 K": 1.4, "100 K": 5.2, "200 K": 12.8, "298 K": 19.0, "600 K": 33.0, "1000 K": 44.8}, "isochoric_heat_capacity_J_per_K_mol_atoms": {"50 K": 3.2, "100 K": 8.0, "200 K": 14.0, "298 K": 17.4, "600 K": 22.1, "1000 K": 23.8}, "isochoric_specific_heat_at_298_K_J_per_g_K": 0.532, "mean_on_site_force_constant_N_per_m": {"Sr": 119, "Si": 747, "O": 302}, "rms_displacement_along_one_axis_at_298_K_Å": {"Sr": 0.086, "Si": 0.071, "O": 0.096}, "rms_displacement_along_one_axis_at_0_K_Å": {"Sr": 0.041, "Si": 0.042, "O": 0.059}, "rms_displacement_by_axis_at_298_K_Å": {"Sr": {"a": 0.077, "b": 0.093, "c": 0.081}, "Si": {"a": 0.07, "b": 0.073, "c": 0.07}, "O": {"a": 0.095, "b": 0.101, "c": 0.092}}}, "measured": ["Measured on SrSiO3 (C2/c): heat capacity 88.5 J/(mol K) (298.15 K, evaluated compilation).", "Measured on SrSiO3 (C2/c): standard entropy 96.6 J/(mol K), or 19.3 J/(K·mol of atoms) (298 K).", "Measured on SrSiO3 (C2/c): standard entropy 19.3 J/(K·mol of atoms) (298 K).", "Measured on SrSiO3 (C2/c): standard entropy 96.6 J/(mol K) (298 K)."], "ground_state": {"method": "r²SCAN", "program": "dft", "energy_above_hull_meV_per_atom": 26, "magnetic_order": "none"}, "notes_on_the_results": {"notes": ["The zone's boundary is listed only where a wave doubles the cell. The softest mode there has 59% of its kinetic energy on Sr, 26% on O and 15% on Si.", "The remaining notes are on the crystal's structure and ground state.", "The crystal lies 26 meV per atom above another structure of this formula, a measured one (COD 2006166) in space group C2/c."]}, "run_times": {"this_property": ["r²SCAN single point, 271 runs: from 14 s (40 atoms, 32 k-points) to 52 s (80 atoms, 16 k-points) on 16 vCPUs (AMD EPYC), summing to 2.6 h.", "r²SCAN DFPT permittivity and Born charges with their ground state (40 atoms, 18 k-points, further k-points of its own for the field's response): 40 s on 16 vCPUs (AMD EPYC).", "phonopy, phonon spectrum and thermal properties from given force constants (40 atoms): 26 s on 4 vCPUs (Intel Xeon).", "phonopy, phonon density of states from given force constants (40 atoms): 4 s on 4 vCPUs (Intel Xeon).", "phonopy, phonon dispersion from given force constants (40 atoms): 2 s on 4 vCPUs (Intel Xeon).", "Together these used 41 vCPU-hours."]}}